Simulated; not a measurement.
{"material": "Rh₃Te₂ on Si(110)", "family": "metallic compounds on silicon and germanium", "design": {"semiconductor": "Si", "face": "(110)", "contact": "Rh3Te2"}, "name": "Rh₃Te₂ on Si(110)", "semiconductor": "Si", "semiconductor_face": "(110)", "contact": "Rh3Te2", "contact_structure": "relaxed from COD 2310516", "contact_space_group": "Cmcm", "spin": "none, so any magnetic order is left out", "terminating_element": null, "segregated_element": null, "method": "Periodic cells of alternating semiconductor and contact, each with two interfaces and its own orientation of the contact, which takes the strain. The learned potential PET-MAD chose each cell's endings and arrangement. Our DFT code then relaxed all but the semiconductor's middle in r²SCAN (PAW, 480 eV). A barrier joins r²SCAN's Fermi level to the bulk's HSE06 band edges through the electrostatic potential in that middle, with spin–orbit coupling in the valence edge. It and the interface energy are means of the cell's two interfaces. The interface energy is against the bulk semiconductor and the strained contact, whose strain energy is the learned potential's, at the chemical potentials given, which are in the middle of any range that is left free, and against the pure element for any added atoms. That with no reservoir has each cell at the potentials that favour it least, of those that the two crystals allow. A relaxation has settled once its forces are under 0.12 eV/Å and the next step promises under 0.03 eV, or once they are under 0.35 eV/Å and two steps have gained under 0.03 eV.", "check_against_measurements": {"summary": "This method failed its comparison with measurements on such contacts. Against published barriers of 12 compound contacts on Si and Ge, half of them sputtered nitrides and most with one reading, it was 0.30 eV off (root mean square). The difference between two contacts was 0.36 eV off, which is worse than the 0.26 eV of predicting none, and had the right sign in only 7 of 18 pairs that differ by 0.2 eV or more. Three of the nitrides, including the worst miss, had an amorphous layer at the interface, which the calculation lacks, but it fails without them too. SiGe and interface energies are unchecked. So these values are this method's, and aren't known to be a real contact's.", "properties": {}}, "notes": ["every interface is clean and at 0 K; the search lets the outer 3 to 4 Å of each crystal mix, which for a reactive metal can take up most or all of the contact, as that may be only 11 Å thick", "the search is short and can miss the lowest arrangement, and the barriers have no image lowering or band bending", "the k-mesh is shifted to leave out the zone's centre, so states at a band's very edge aren't sampled; a negative barrier means that the Fermi level lies in the band, and its size is rough", "VASP supplied the band edges' small steps from the k-mesh to the true extrema, and the spin–orbit shift"], "caution": "Some of these results are doubtful; see the notes after them.", "electron_barrier_eV": 0.62, "hole_barrier_eV": 0.5, "hse06_band_gap_eV": 1.12, "interface_energy_J_per_m2": -0.69, "interface_energy_with_no_reservoir_J_per_m2": -0.42, "values_are": "means over the cells", "cells_without_a_result": 0, "barrier_standard_error_eV": 0.14, "barrier_standard_error_is": "from the 0.14 eV by which such a contact's cells usually scatter", "chemical_potentials_against_the_elements_eV": {"Si": 0.0, "Rh": -0.23, "Te": -0.35}, "cells": [{"contact_face": "(010)", "contact_strains_percent": [-0.8, -2.3], "area_angstrom2": 83.7, "formula": "Rh39Si104Te18", "electron_barrier_eV": 0.62, "hole_barrier_eV": 0.5, "interface_energy_J_per_m2": -0.69, "depth_of_the_deepest_atom_whose_bonding_differs_from_the_bulks_angstrom": 3.8, "k_mesh": [4, 4, 1], "largest_force_eV_per_angstrom": 0.083, "relaxation_settled": true, "thickest_mixed_layer_angstrom": 2.0, "contact_atoms": 57, "contact_atoms_over_3.6_angstrom_from_the_semiconductors": 24, "structure_from_the_learned_potential": {"lattice_angstrom": [[7.693, 0.0, 0.0], [0.0, 10.879, 0.0], [-0.153, 1.983, 35.933]], "species": ["Te", "Te", "Te", "Te", "Te", "Te", "Rh", "Rh", "Rh", "Rh", "Rh", "Rh", "Si", "Si", "Rh", "Si", "Si", "Si", "Si", "Si", "Si", "Rh", "Si", "Rh", "Rh", "Si", "Si", "Si", "Si", "Si", "Si", "Si", "Si", "Si", "Si", "Si", "Si", "Si", "Si", "Si", "Si", "Si", "Si", "Si", "Si", "Si", "Si", "Si", "Si", "Si", "Si", "Si", "Si", "Si", "Si", "Si", "Si", "Si", "Si", "Si", "Si", "Si", "Si", "Si", "Si", "Si", "Si", "Si", "Si", "Si", "Si", "Si", "Si", "Si", "Si", "Si", "Si", "Si", "Si", "Si", "Si", "Si", "Si", "Si", "Si", "Si", "Si", "Si", "Si", "Si", "Si", "Si", "Si", "Si", "Si", "Si", "Si", "Si", "Si", "Si", "Si", "Si", "Si", "Si", "Si", "Si", "Si", "Si", "Si", "Si", "Si", "Si", "Rh", "Rh", "Rh", "Rh", "Rh", "Si", "Si", "Si", "Si", "Rh", "Si", "Rh", "Si", "Si", "Si", "Rh", "Rh", "Rh", "Rh", "Te", "Te", "Te", "Te", "Te", "Te", "Rh", "Rh", "Rh", "Rh", "Rh", "Rh", "Rh", "Rh", "Rh", "Te", "Te", "Te", "Te", "Te", "Te", "Rh", "Rh", "Rh", "Rh", "Rh", "Rh", "Rh", "Rh", "Rh"], "cartesian_positions_angstrom": [[5.715, 6.923, -14.733], [5.69, 3.211, -14.667], [2.132, 1.37, -14.752], [5.77, 10.393, -14.703], [2.083, 8.585, -14.574], [1.528, 4.986, -14.366], [4.063, 5.429, -13.318], [7.281, 8.58, -13.298], [7.616, 1.469, -13.255], [3.804, 1.881, -12.751], [0.078, 4.109, -11.992], [5.684, 10.758, -12.107], [0.514, 10.473, -11.966], [0.042, 6.722, -11.856], [2.025, 8.614, -11.929], [3.355, 10.597, -11.792], [1.615, 2.234, -11.739], [3.989, 7.081, -11.687], [5.701, 5.026, -11.637], [3.571, 3.869, -11.583], [6.014, 2.38, -11.636], [2.098, 5.736, -11.054], [6.524, 8.817, -11.026], [4.254, 8.978, -10.293], [5.937, 6.775, -10.039], [0.091, 5.226, -9.806], [2.285, 7.647, -9.771], [4.082, 5.217, -9.65], [1.759, 1.359, -9.557], [7.578, 10.795, -9.546], [5.812, 1.468, -9.493], [3.806, 0.272, -9.362], [5.768, 7.989, -7.931], [0.058, 4.142, -7.7], [1.912, 2.734, -7.66], [3.869, 4.05, -7.652], [3.888, 9.462, -7.698], [7.593, 9.461, -7.627], [1.881, 8.239, -7.578], [5.845, 2.807, -7.6], [5.739, 6.829, -5.829], [5.803, 1.373, -5.747], [1.914, 6.78, -5.751], [1.948, 1.335, -5.769], [0.004, -0.0, -5.757], [-0.026, 5.476, -5.772], [3.898, -0.002, -5.779], [3.844, 5.444, -5.763], [0.0, 9.519, -3.846], [0.0, 4.08, -3.846], [3.846, 9.519, -3.846], [3.846, 4.08, -3.846], [1.923, 2.72, -3.846], [1.923, 8.159, -3.846], [5.77, 2.72, -3.846], [5.77, 8.159, -3.846], [1.923, 1.36, -1.923], [1.923, 6.8, -1.923], [5.77, 1.36, -1.923], [5.77, 6.8, -1.923], [3.846, 5.44, -1.923], [3.846, 0.0, -1.923], [0.0, 5.44, -1.923], [0.0, 0.0, -1.923], [3.846, 4.08, 0.0], [3.846, 9.519, 0.0], [0.0, 4.08, 0.0], [0.0, 9.519, 0.0], [5.77, 8.159, 0.0], [5.77, 2.72, 0.0], [1.923, 8.159, 0.0], [1.923, 2.72, 0.0], [5.77, 6.8, 1.923], [5.77, 1.36, 1.923], [1.923, 6.8, 1.923], [1.923, 1.36, 1.923], [0.0, 0.0, 1.923], [0.0, 5.44, 1.923], [3.846, 0.0, 1.923], [3.846, 5.44, 1.923], [0.0, 9.519, 3.846], [0.0, 4.08, 3.846], [3.846, 9.519, 3.846], [3.846, 4.08, 3.846], [1.923, 2.72, 3.846], [1.923, 8.159, 3.846], [5.77, 2.72, 3.846], [5.77, 8.159, 3.846], [1.943, 1.297, 5.736], [1.91, 6.808, 5.741], [5.761, 1.35, 5.803], [5.767, 6.828, 5.783], [3.848, 5.489, 5.728], [3.87, -0.035, 5.801], [-0.021, 5.449, 5.747], [-0.013, -0.016, 5.832], [1.934, 8.216, 7.615], [7.674, 3.965, 7.58], [1.962, 2.704, 7.58], [3.832, 4.113, 7.609], [5.783, 8.12, 7.764], [5.704, 2.699, 7.743], [3.874, 9.52, 7.776], [7.67, 9.502, 7.798], [1.985, 6.739, 9.386], [0.212, 5.161, 9.522], [5.943, 6.667, 9.652], [3.956, 5.402, 9.61], [2.526, 2.058, 9.753], [3.761, 10.618, 9.877], [4.976, 1.944, 9.887], [7.642, 10.154, 10.111], [0.705, 3.211, 10.836], [0.248, 7.201, 10.995], [1.799, 0.36, 11.221], [5.643, -0.01, 11.423], [2.874, 6.93, 11.548], [4.223, 8.905, 11.884], [4.348, 4.863, 11.881], [1.64, 8.972, 11.926], [6.991, 4.989, 11.999], [5.66, 2.82, 11.971], [1.871, 4.741, 12.096], [5.531, 6.909, 12.161], [6.777, 8.883, 12.113], [7.571, 1.443, 12.206], [3.648, 1.546, 12.327], [3.376, 10.422, 13.49], [0.203, 10.362, 13.522], [0.345, 3.595, 13.651], [3.325, 3.485, 13.604], [5.524, 6.906, 14.78], [5.664, 3.324, 14.818], [5.6, 10.506, 14.878], [1.75, 1.512, 14.9], [1.744, 8.507, 14.979], [1.765, 5.361, 15.095], [4.132, 1.536, 16.009], [4.154, 5.076, 16.1], [4.115, 8.739, 16.071], [7.065, 1.466, 16.022], [7.044, 5.201, 16.127], [7.048, 8.654, 16.072], [1.727, 1.518, 17.569], [1.767, 5.162, 17.722], [1.727, 8.652, 17.633], [7.502, 3.292, 18.069], [7.458, 6.925, 18.222], [7.577, 10.559, 18.05], [3.688, 3.274, 18.027], [3.741, 6.931, 18.113], [3.605, 10.533, 18.032], [5.626, 1.425, 18.502], [5.538, 5.046, 18.645], [5.582, 8.856, 18.566], [3.246, 1.461, 19.971], [3.121, 5.541, 20.302], [3.148, 8.629, 20.108], [0.314, 1.432, 20.152], [0.25, 5.012, 20.13], [0.28, 8.882, 20.143]]}, "structure_relaxed_in_r2scan": {"lattice_angstrom": [[7.693, 0.0, 0.0], [0.0, 10.879, 0.0], [-0.131, 1.947, 35.914]], "species": ["Te", "Te", "Te", "Te", "Te", "Te", "Rh", "Rh", "Rh", "Rh", "Rh", "Rh", "Si", "Si", "Rh", "Si", "Si", "Si", "Si", "Si", "Si", "Rh", "Si", "Rh", "Rh", "Si", "Si", "Si", "Si", "Si", "Si", "Si", "Si", "Si", "Si", "Si", "Si", "Si", "Si", "Si", "Si", "Si", "Si", "Si", "Si", "Si", "Si", "Si", "Si", "Si", "Si", "Si", "Si", "Si", "Si", "Si", "Si", "Si", "Si", "Si", "Si", "Si", "Si", "Si", "Si", "Si", "Si", "Si", "Si", "Si", "Si", "Si", "Si", "Si", "Si", "Si", "Si", "Si", "Si", "Si", "Si", "Si", "Si", "Si", "Si", "Si", "Si", "Si", "Si", "Si", "Si", "Si", "Si", "Si", "Si", "Si", "Si", "Si", "Si", "Si", "Si", "Si", "Si", "Si", "Si", "Si", "Si", "Si", "Si", "Si", "Si", "Si", "Rh", "Rh", "Rh", "Rh", "Rh", "Si", "Si", "Si", "Si", "Rh", "Si", "Rh", "Si", "Si", "Si", "Rh", "Rh", "Rh", "Rh", "Te", "Te", "Te", "Te", "Te", "Te", "Rh", "Rh", "Rh", "Rh", "Rh", "Rh", "Rh", "Rh", "Rh", "Te", "Te", "Te", "Te", "Te", "Te", "Rh", "Rh", "Rh", "Rh", "Rh", "Rh", "Rh", "Rh", "Rh"], "cartesian_positions_angstrom": [[5.7, 6.965, -14.718], [5.681, 3.264, -14.675], [2.06, 1.442, -14.773], [5.758, 10.502, -14.631], [2.086, 8.647, -14.591], [1.545, 5.058, -14.371], [4.11, 5.404, -13.348], [7.26, 8.597, -13.306], [7.532, 1.525, -13.273], [3.767, 1.862, -12.856], [0.043, 4.119, -12.01], [5.658, 10.832, -12.047], [0.472, 10.496, -12.014], [0.051, 6.793, -11.767], [1.976, 8.635, -11.949], [3.296, 10.626, -11.831], [1.611, 2.286, -11.754], [3.968, 7.04, -11.69], [5.698, 5.055, -11.641], [3.622, 3.818, -11.604], [5.935, 2.428, -11.608], [2.101, 5.664, -11.082], [6.466, 8.821, -11.035], [4.203, 8.986, -10.384], [5.938, 6.771, -10.031], [0.081, 5.186, -9.823], [2.277, 7.606, -9.828], [4.074, 5.229, -9.663], [1.767, 1.33, -9.596], [7.564, 10.768, -9.574], [5.819, 1.473, -9.474], [3.84, 0.241, -9.381], [5.773, 7.946, -7.9], [0.078, 4.133, -7.702], [1.924, 2.707, -7.675], [3.862, 4.049, -7.666], [3.894, 9.451, -7.697], [7.581, 9.436, -7.638], [1.889, 8.218, -7.617], [5.847, 2.809, -7.589], [5.748, 6.82, -5.812], [5.798, 1.366, -5.743], [1.92, 6.786, -5.758], [1.942, 1.33, -5.772], [0.002, -0.013, -5.77], [-0.011, 5.47, -5.77], [3.888, -0.009, -5.781], [3.847, 5.44, -5.765], [0.0, 9.519, -3.846], [0.0, 4.08, -3.846], [3.846, 9.519, -3.846], [3.846, 4.08, -3.846], [1.923, 2.72, -3.846], [1.923, 8.159, -3.846], [5.77, 2.72, -3.846], [5.77, 8.159, -3.846], [1.923, 1.36, -1.923], [1.923, 6.8, -1.923], [5.77, 1.36, -1.923], [5.77, 6.8, -1.923], [3.846, 5.44, -1.923], [3.846, 0.0, -1.923], [0.0, 5.44, -1.923], [0.0, 0.0, -1.923], [3.846, 4.08, 0.0], [3.846, 9.519, 0.0], [0.0, 4.08, 0.0], [0.0, 9.519, 0.0], [5.77, 8.159, 0.0], [5.77, 2.72, 0.0], [1.923, 8.159, 0.0], [1.923, 2.72, 0.0], [5.77, 6.8, 1.923], [5.77, 1.36, 1.923], [1.923, 6.8, 1.923], [1.923, 1.36, 1.923], [0.0, 0.0, 1.923], [0.0, 5.44, 1.923], [3.846, 0.0, 1.923], [3.846, 5.44, 1.923], [0.0, 9.519, 3.846], [0.0, 4.08, 3.846], [3.846, 9.519, 3.846], [3.846, 4.08, 3.846], [1.923, 2.72, 3.846], [1.923, 8.159, 3.846], [5.77, 2.72, 3.846], [5.77, 8.159, 3.846], [1.944, 1.296, 5.73], [1.901, 6.808, 5.751], [5.748, 1.342, 5.782], [5.763, 6.826, 5.791], [3.842, 5.481, 5.747], [3.866, -0.049, 5.806], [-0.029, 5.442, 5.746], [-0.015, -0.01, 5.825], [1.919, 8.204, 7.64], [7.643, 3.955, 7.566], [1.932, 2.678, 7.593], [3.81, 4.089, 7.624], [5.798, 8.118, 7.777], [5.684, 2.664, 7.732], [3.872, 9.503, 7.783], [7.668, 9.534, 7.805], [1.972, 6.69, 9.368], [0.245, 5.116, 9.524], [5.946, 6.68, 9.671], [3.978, 5.424, 9.584], [2.506, 2.035, 9.764], [3.773, 10.549, 9.916], [4.959, 1.879, 9.866], [7.652, 10.2, 10.111], [0.711, 3.214, 10.881], [0.225, 7.179, 10.996], [1.817, 0.334, 11.264], [5.69, 0.055, 11.449], [2.88, 6.871, 11.531], [4.199, 8.941, 11.874], [4.384, 4.898, 11.891], [1.637, 8.929, 11.82], [6.992, 5.029, 12.027], [5.652, 2.848, 11.904], [1.862, 4.761, 12.071], [5.52, 6.95, 12.195], [6.779, 8.9, 12.049], [7.568, 1.492, 12.251], [3.63, 1.631, 12.304], [3.387, 10.49, 13.503], [0.225, 10.364, 13.485], [0.317, 3.614, 13.675], [3.33, 3.575, 13.592], [5.57, 6.965, 14.816], [5.657, 3.365, 14.877], [5.602, 10.553, 14.851], [1.775, 1.54, 14.908], [1.758, 8.547, 14.952], [1.767, 5.373, 15.092], [4.14, 1.539, 15.99], [4.167, 5.148, 16.113], [4.127, 8.784, 16.056], [7.09, 1.489, 15.969], [7.056, 5.199, 16.127], [7.056, 8.773, 16.025], [1.739, 1.539, 17.6], [1.786, 5.133, 17.7], [1.74, 8.684, 17.615], [7.53, 3.296, 18.083], [7.493, 6.959, 18.197], [7.572, 10.604, 18.068], [3.711, 3.292, 18.006], [3.727, 6.95, 18.104], [3.634, 10.543, 18.052], [5.652, 1.5, 18.503], [5.558, 5.06, 18.617], [5.61, 8.843, 18.554], [3.299, 1.511, 20.009], [3.148, 5.526, 20.318], [3.161, 8.66, 20.117], [0.326, 1.47, 20.204], [0.233, 5.118, 20.151], [0.288, 8.881, 20.147]]}}], "notes_on_the_results": {"notes": ["in its cell the two crystals have mixed, so the interface isn't abrupt: the barrier there is that of the mixed layer found, and not of the contact's own crystal and face, and the interface energy includes the heat of that reaction, as far as this thin cell and short search let it go", "the search could add or remove atoms at the chemical potentials given, as if from a reservoir, and the interface energy includes what that gained; had the two crystals been their only source, with pure elements left over, the same cells would give −0.42 J/m², or less if those elements reacted in turn"]}, "run_times": ["structure search with the learned potential PET-MAD (161 atoms): 987 s on 16 vCPUs (AMD EPYC).", "r²SCAN relaxation in our DFT code (161 atoms): 164 s on 16 vCPUs (AMD EPYC).", "r²SCAN single point in our DFT code (161 atoms): 853 s on 16 vCPUs (AMD EPYC)."]}